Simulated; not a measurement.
{"series": "a molecule that takes the H off one passivated site (at H109, a dangling bond on Ge, backed by two Si and one Ge) in a stack of SiO₂ on relaxed Si₀.₅Ge₀.₅(001), by the molecule", "what_changes": "the molecule", "about": "These values are gathered from the members' own records, and the series may have further members that aren't given here. A pair of members is compared in the methods that have both. The methods disagree on it if two put it in opposite orders, each by more than any stated margin, and it's otherwise too close to tell if one is within that margin. Signs are counted likewise. A percentage is null where the mean size is within the margin. Agreement between methods doesn't show that they're right.", "quantities": [{"quantity": "the barrier from the start, in eV", "methods_and_checks": [{"for": ["HCl", "HF"], "about": "Plane-wave PAW DFT, with waves that fade out about a cutoff of 510 eV and end at 561, the one k-point (¼, ¼, ¼) and 0.01 eV of Gaussian smearing. A learned potential proposed each route, and r²SCAN and HSE06 each relaxed its ends and its elastic band, unless a member's note says otherwise. The other hybrids are single points on HSE06's path, and the other functionals on r²SCAN's. Each member has its own lowest route, so the partner atoms can differ, as well as what the series changes. A route has a start and an end. Each is this route's own local minimum, with the reactants or the products side by side, and their lowest form can lie well under it. A site alone was relaxed once from the clean stack's structure, with no search for lower forms. Against 10 measured activation energies of H₂'s reaction with dangling bonds and of the H's loss, with zero-point terms, HSE06 was 0.35 eV off on average (16% of their size). That missed our marks, but beat predicting no change between like cases. The others' mean misses were: HISS 0.36 eV (17%), r²SCAN 0.39 eV (18%). At the Si and Ge of a channel, its barriers counted from H₂ in the gas were on average 0.33 eV too low (21%), and its energies to free an H atom 0.48 eV too high (18%). Some of the measured barriers count from H₂ dissolved in the oxide, which could move that first error by 0.1 eV (6%) either way. Those are all in Si, SiGe, SiC or SiO₂, and no other material's, passivant's or step's energy was checked."}, {"for": ["H₂", "H₂O", "NH₃"], "about": "Plane-wave PAW DFT, with waves that fade out about a cutoff of 510 eV and end at 561, the one k-point (¼, ¼, ¼) and 0.01 eV of Gaussian smearing. A learned potential proposed each route, and r²SCAN and HSE06 each relaxed its ends and its elastic band, unless a member's note says otherwise. The other hybrids are single points on HSE06's path, and the other functionals on r²SCAN's. Each member has its own lowest route, so the partner atoms can differ, as well as what the series changes. A route has a start and an end. Each is this route's own local minimum, with the reactants or the products side by side, and their lowest form can lie well under it. Against 10 measured activation energies of H₂'s reaction with dangling bonds and of the H's loss, with zero-point terms, HSE06 was 0.35 eV off on average (16% of their size). That missed our marks, but beat predicting no change between like cases. The others' mean misses were: HISS 0.36 eV (17%), r²SCAN 0.39 eV (18%). At the Si and Ge of a channel, its barriers counted from H₂ in the gas were on average 0.33 eV too low (21%), and its energies to free an H atom 0.48 eV too high (18%). Some of the measured barriers count from H₂ dissolved in the oxide, which could move that first error by 0.1 eV (6%) either way. Those are all in Si, SiGe, SiC or SiO₂, and no other material's, passivant's or step's energy was checked."}], "members": [{"member": "HCl", "note": "The two functionals' paths differ, so only the values on HSE06's are given here. HSE06's start relaxed to another structure than r²SCAN's, with an atom over 0.7 Å away, so their reaction energies and the barriers from there can't be compared.", "HSE06": 1.42, "HISS": 1.54}, {"member": "HF", "note": "In r²SCAN another route's end, with the products placed otherwise, lies 0.62 eV under this one's, so the barrier from there is that much higher.", "HSE06": 1.55, "HISS": 1.7, "r²SCAN": 1.45, "r²SCAN+rVV10": 1.45, "RPBE": 1.24}, {"member": "H₂", "HSE06": 2.2, "HISS": 2.51, "r²SCAN": 2.17, "r²SCAN+rVV10": 2.14, "RPBE": 1.92}, {"member": "H₂O", "note": "In r²SCAN another route's end, with the products placed otherwise, lies 0.74 eV under this one's, so the barrier from there is that much higher.", "HSE06": 2.24, "HISS": 2.44, "r²SCAN": 2.18, "r²SCAN+rVV10": 2.18, "RPBE": 2.09}, {"member": "NH₃", "note": "In HSE06 the step between the relaxed ends differs from its name, as Si135–N214 also breaks. In HSE06 and r²SCAN the program warned that an end may lie above its minimum, which would make the barrier from it too low. In r²SCAN the path dips at least 0.13 eV under its start on that side of the top, so the barrier from that dip is higher. The two paths differ in whether Si135–N214 changes, so some of the functionals' spread may come from that.", "HSE06": 1.52, "HISS": 1.63, "r²SCAN": 1.44, "r²SCAN+rVV10": 1.45, "RPBE": 1.41}], "agreement": {"margin": 0.05, "all methods": {"on_each_member's_sign": {"agree": 5, "disagree": 0}, "on_each_pair's_order": {"agree": 8, "disagree": 2}}, "HISS against HSE06": {"on_each_member's_sign": {"agree": 5, "disagree": 0}, "on_each_pair's_order": {"agree": 8, "disagree": 0, "too_close_to_tell": 2}, "mean_difference": 0.178, "mean_absolute_difference_as_percent_of_the_mean_size": 10.0, "mean_absolute_difference_in_changes_between_members_as_percent_of_their_mean_size": 20.7}, "r²SCAN against HSE06": {"on_each_member's_sign": {"agree": 4, "disagree": 0}, "on_each_pair's_order": {"agree": 4, "disagree": 0, "too_close_to_tell": 2}, "mean_difference": -0.0675, "mean_absolute_difference_as_percent_of_the_mean_size": 3.6, "mean_absolute_difference_in_changes_between_members_as_percent_of_their_mean_size": 8.2}, "r²SCAN+rVV10 against HSE06": {"on_each_member's_sign": {"agree": 4, "disagree": 0}, "on_each_pair's_order": {"agree": 4, "disagree": 0, "too_close_to_tell": 2}, "mean_difference": -0.0725, "mean_absolute_difference_as_percent_of_the_mean_size": 3.9, "mean_absolute_difference_in_changes_between_members_as_percent_of_their_mean_size": 4.6}, "RPBE against HSE06": {"on_each_member's_sign": {"agree": 4, "disagree": 0}, "on_each_pair's_order": {"agree": 4, "disagree": 0, "too_close_to_tell": 2}, "mean_difference": -0.213, "mean_absolute_difference_as_percent_of_the_mean_size": 11.3, "mean_absolute_difference_in_changes_between_members_as_percent_of_their_mean_size": 26.0}}}, {"quantity": "the reverse barrier, in eV", "methods_and_checks": [{"for": ["HCl", "HF"], "about": "Plane-wave PAW DFT, with waves that fade out about a cutoff of 510 eV and end at 561, the one k-point (¼, ¼, ¼) and 0.01 eV of Gaussian smearing. A learned potential proposed each route, and r²SCAN and HSE06 each relaxed its ends and its elastic band, unless a member's note says otherwise. The other hybrids are single points on HSE06's path, and the other functionals on r²SCAN's. Each member has its own lowest route, so the partner atoms can differ, as well as what the series changes. A route has a start and an end. Each is this route's own local minimum, with the reactants or the products side by side, and their lowest form can lie well under it. A site alone was relaxed once from the clean stack's structure, with no search for lower forms. Against 10 measured activation energies of H₂'s reaction with dangling bonds and of the H's loss, with zero-point terms, HSE06 was 0.35 eV off on average (16% of their size). That missed our marks, but beat predicting no change between like cases. The others' mean misses were: HISS 0.36 eV (17%), r²SCAN 0.39 eV (18%). At the Si and Ge of a channel, its barriers counted from H₂ in the gas were on average 0.33 eV too low (21%), and its energies to free an H atom 0.48 eV too high (18%). Some of the measured barriers count from H₂ dissolved in the oxide, which could move that first error by 0.1 eV (6%) either way. Those are all in Si, SiGe, SiC or SiO₂, and no other material's, passivant's or step's energy was checked."}, {"for": ["H₂", "H₂O", "NH₃"], "about": "Plane-wave PAW DFT, with waves that fade out about a cutoff of 510 eV and end at 561, the one k-point (¼, ¼, ¼) and 0.01 eV of Gaussian smearing. A learned potential proposed each route, and r²SCAN and HSE06 each relaxed its ends and its elastic band, unless a member's note says otherwise. The other hybrids are single points on HSE06's path, and the other functionals on r²SCAN's. Each member has its own lowest route, so the partner atoms can differ, as well as what the series changes. A route has a start and an end. Each is this route's own local minimum, with the reactants or the products side by side, and their lowest form can lie well under it. Against 10 measured activation energies of H₂'s reaction with dangling bonds and of the H's loss, with zero-point terms, HSE06 was 0.35 eV off on average (16% of their size). That missed our marks, but beat predicting no change between like cases. The others' mean misses were: HISS 0.36 eV (17%), r²SCAN 0.39 eV (18%). At the Si and Ge of a channel, its barriers counted from H₂ in the gas were on average 0.33 eV too low (21%), and its energies to free an H atom 0.48 eV too high (18%). Some of the measured barriers count from H₂ dissolved in the oxide, which could move that first error by 0.1 eV (6%) either way. Those are all in Si, SiGe, SiC or SiO₂, and no other material's, passivant's or step's energy was checked."}], "members": [{"member": "HCl", "note": "HSE06's start relaxed to another structure than r²SCAN's, with an atom over 0.7 Å away, so their reaction energies and the barriers from there can't be compared.", "HSE06": 1.14, "HISS": 1.22, "r²SCAN": 1.11, "r²SCAN+rVV10": 1.11, "RPBE": 1.07}, {"member": "HF", "note": "In r²SCAN another route's end, with the products placed otherwise, lies 0.62 eV under this one's, so the barrier from there is that much higher.", "HSE06": 1.07, "HISS": 1.21, "r²SCAN": 1.04, "r²SCAN+rVV10": 1.04, "RPBE": 0.9}, {"member": "H₂", "HSE06": 2.2, "HISS": 2.52, "r²SCAN": 2.17, "r²SCAN+rVV10": 2.14, "RPBE": 1.91}, {"member": "H₂O", "note": "In r²SCAN another route's end, with the products placed otherwise, lies 0.74 eV under this one's, so the barrier from there is that much higher.", "HSE06": 1.1, "HISS": 1.26, "r²SCAN": 1.07, "r²SCAN+rVV10": 1.06, "RPBE": 0.98}, {"member": "NH₃", "note": "In HSE06 the step between the relaxed ends differs from its name, as Si135–N214 also breaks. In HSE06 and r²SCAN the program warned that an end may lie above its minimum, which would make the barrier from it too low. In r²SCAN the path dips at least 0.13 eV under its start on that side of the top, so the barrier from that dip is higher. The two paths differ in whether Si135–N214 changes, so some of the functionals' spread may come from that.", "HSE06": 0.25, "HISS": 0.36, "r²SCAN": 0.25, "r²SCAN+rVV10": 0.25, "RPBE": 0.22}], "agreement": {"margin": 0.05, "all methods": {"on_each_member's_sign": {"agree": 5, "disagree": 0}, "on_each_pair's_order": {"agree": 7, "disagree": 0, "too_close_to_tell": 3}}, "HISS against HSE06": {"on_each_member's_sign": {"agree": 5, "disagree": 0}, "on_each_pair's_order": {"agree": 7, "disagree": 0, "too_close_to_tell": 3}, "mean_difference": 0.162, "mean_absolute_difference_as_percent_of_the_mean_size": 14.1, "mean_absolute_difference_in_changes_between_members_as_percent_of_their_mean_size": 13.4}, "r²SCAN against HSE06": {"on_each_member's_sign": {"agree": 5, "disagree": 0}, "on_each_pair's_order": {"agree": 8, "disagree": 0, "too_close_to_tell": 2}, "mean_difference": -0.024, "mean_absolute_difference_as_percent_of_the_mean_size": 2.1, "mean_absolute_difference_in_changes_between_members_as_percent_of_their_mean_size": 1.5}, "r²SCAN+rVV10 against HSE06": {"on_each_member's_sign": {"agree": 5, "disagree": 0}, "on_each_pair's_order": {"agree": 8, "disagree": 0, "too_close_to_tell": 2}, "mean_difference": -0.032, "mean_absolute_difference_as_percent_of_the_mean_size": 2.8, "mean_absolute_difference_in_changes_between_members_as_percent_of_their_mean_size": 3.3}, "RPBE against HSE06": {"on_each_member's_sign": {"agree": 5, "disagree": 0}, "on_each_pair's_order": {"agree": 8, "disagree": 0, "too_close_to_tell": 2}, "mean_difference": -0.136, "mean_absolute_difference_as_percent_of_the_mean_size": 11.8, "mean_absolute_difference_in_changes_between_members_as_percent_of_their_mean_size": 15.6}}}, {"quantity": "the reaction energy, in eV", "methods_and_checks": [{"for": ["HCl", "HF"], "about": "Plane-wave PAW DFT, with waves that fade out about a cutoff of 510 eV and end at 561, the one k-point (¼, ¼, ¼) and 0.01 eV of Gaussian smearing. A learned potential proposed each route, and r²SCAN and HSE06 each relaxed its ends and its elastic band, unless a member's note says otherwise. The other hybrids are single points on HSE06's path, and the other functionals on r²SCAN's. Each member has its own lowest route, so the partner atoms can differ, as well as what the series changes. A route has a start and an end. Each is this route's own local minimum, with the reactants or the products side by side, and their lowest form can lie well under it. A site alone was relaxed once from the clean stack's structure, with no search for lower forms. Against 10 measured activation energies of H₂'s reaction with dangling bonds and of the H's loss, with zero-point terms, HSE06 was 0.35 eV off on average (16% of their size). That missed our marks, but beat predicting no change between like cases. The others' mean misses were: HISS 0.36 eV (17%), r²SCAN 0.39 eV (18%). At the Si and Ge of a channel, its barriers counted from H₂ in the gas were on average 0.33 eV too low (21%), and its energies to free an H atom 0.48 eV too high (18%). Some of the measured barriers count from H₂ dissolved in the oxide, which could move that first error by 0.1 eV (6%) either way. Those are all in Si, SiGe, SiC or SiO₂, and no other material's, passivant's or step's energy was checked."}, {"for": ["H₂", "H₂O", "NH₃"], "about": "Plane-wave PAW DFT, with waves that fade out about a cutoff of 510 eV and end at 561, the one k-point (¼, ¼, ¼) and 0.01 eV of Gaussian smearing. A learned potential proposed each route, and r²SCAN and HSE06 each relaxed its ends and its elastic band, unless a member's note says otherwise. The other hybrids are single points on HSE06's path, and the other functionals on r²SCAN's. Each member has its own lowest route, so the partner atoms can differ, as well as what the series changes. A route has a start and an end. Each is this route's own local minimum, with the reactants or the products side by side, and their lowest form can lie well under it. Against 10 measured activation energies of H₂'s reaction with dangling bonds and of the H's loss, with zero-point terms, HSE06 was 0.35 eV off on average (16% of their size). That missed our marks, but beat predicting no change between like cases. The others' mean misses were: HISS 0.36 eV (17%), r²SCAN 0.39 eV (18%). At the Si and Ge of a channel, its barriers counted from H₂ in the gas were on average 0.33 eV too low (21%), and its energies to free an H atom 0.48 eV too high (18%). Some of the measured barriers count from H₂ dissolved in the oxide, which could move that first error by 0.1 eV (6%) either way. Those are all in Si, SiGe, SiC or SiO₂, and no other material's, passivant's or step's energy was checked."}], "members": [{"member": "HCl", "note": "The two functionals' paths differ, so only the values on HSE06's are given here. HSE06's start relaxed to another structure than r²SCAN's, with an atom over 0.7 Å away, so their reaction energies and the barriers from there can't be compared.", "HSE06": 0.29, "HISS": 0.32}, {"member": "HF", "note": "In r²SCAN another route's end, with the products placed otherwise, lies 0.62 eV under this one's, so the barrier from there is that much higher.", "HSE06": 0.48, "HISS": 0.5, "r²SCAN": 0.41, "r²SCAN+rVV10": 0.42, "RPBE": 0.34}, {"member": "H₂", "HSE06": 0.0, "HISS": 0.0, "r²SCAN": 0.0, "r²SCAN+rVV10": 0.0, "RPBE": 0.0}, {"member": "H₂O", "note": "In r²SCAN another route's end, with the products placed otherwise, lies 0.74 eV under this one's, so the barrier from there is that much higher.", "HSE06": 1.14, "HISS": 1.17, "r²SCAN": 1.12, "r²SCAN+rVV10": 1.12, "RPBE": 1.12}, {"member": "NH₃", "note": "In HSE06 the step between the relaxed ends differs from its name, as Si135–N214 also breaks. In HSE06 and r²SCAN the program warned that an end may lie above its minimum, which would make the barrier from it too low. In r²SCAN the path dips at least 0.13 eV under its start on that side of the top, so the barrier from that dip is higher. The two paths differ in whether Si135–N214 changes, so some of the functionals' spread may come from that.", "HSE06": 1.26, "HISS": 1.28, "r²SCAN": 1.19, "r²SCAN+rVV10": 1.2, "RPBE": 1.2}], "agreement": {"margin": 0.05, "all methods": {"on_each_member's_sign": {"agree": 4, "disagree": 0, "too_close_to_tell": 1}, "on_each_pair's_order": {"agree": 10, "disagree": 0}}, "HISS against HSE06": {"on_each_member's_sign": {"agree": 4, "disagree": 0, "too_close_to_tell": 1}, "on_each_pair's_order": {"agree": 10, "disagree": 0}, "mean_difference": 0.02, "mean_absolute_difference_as_percent_of_the_mean_size": 3.2, "mean_absolute_difference_in_changes_between_members_as_percent_of_their_mean_size": 2.1}, "r²SCAN against HSE06": {"on_each_member's_sign": {"agree": 3, "disagree": 0, "too_close_to_tell": 1}, "on_each_pair's_order": {"agree": 6, "disagree": 0}, "mean_difference": -0.04, "mean_absolute_difference_as_percent_of_the_mean_size": 5.6, "mean_absolute_difference_in_changes_between_members_as_percent_of_their_mean_size": 5.9}, "r²SCAN+rVV10 against HSE06": {"on_each_member's_sign": {"agree": 3, "disagree": 0, "too_close_to_tell": 1}, "on_each_pair's_order": {"agree": 6, "disagree": 0}, "mean_difference": -0.035, "mean_absolute_difference_as_percent_of_the_mean_size": 4.9, "mean_absolute_difference_in_changes_between_members_as_percent_of_their_mean_size": 5.0}, "RPBE against HSE06": {"on_each_member's_sign": {"agree": 3, "disagree": 0, "too_close_to_tell": 1}, "on_each_pair's_order": {"agree": 6, "disagree": 0}, "mean_difference": -0.055, "mean_absolute_difference_as_percent_of_the_mean_size": 7.6, "mean_absolute_difference_in_changes_between_members_as_percent_of_their_mean_size": 10.4}}}, {"quantity": "the top's height over the separated reactants, with the site neutral, any molecule in the gas and any carrier at the band edge of Si₀.₅Ge₀.₅, in eV", "methods_and_checks": [{"for": ["HCl", "HF"], "about": "Plane-wave PAW DFT, with waves that fade out about a cutoff of 510 eV and end at 561, the one k-point (¼, ¼, ¼) and 0.01 eV of Gaussian smearing. A learned potential proposed each route, and r²SCAN and HSE06 each relaxed its ends and its elastic band, unless a member's note says otherwise. The other hybrids are single points on HSE06's path, and the other functionals on r²SCAN's. Each member has its own lowest route, so the partner atoms can differ, as well as what the series changes. A route has a start and an end. Each is this route's own local minimum, with the reactants or the products side by side, and their lowest form can lie well under it. A site alone was relaxed once from the clean stack's structure, with no search for lower forms. Against 10 measured activation energies of H₂'s reaction with dangling bonds and of the H's loss, with zero-point terms, HSE06 was 0.35 eV off on average (16% of their size). That missed our marks, but beat predicting no change between like cases. The others' mean misses were: HISS 0.36 eV (17%), r²SCAN 0.39 eV (18%). At the Si and Ge of a channel, its barriers counted from H₂ in the gas were on average 0.33 eV too low (21%), and its energies to free an H atom 0.48 eV too high (18%). Some of the measured barriers count from H₂ dissolved in the oxide, which could move that first error by 0.1 eV (6%) either way. Those are all in Si, SiGe, SiC or SiO₂, and no other material's, passivant's or step's energy was checked."}, {"for": ["H₂", "H₂O", "NH₃"], "about": "Plane-wave PAW DFT, with waves that fade out about a cutoff of 510 eV and end at 561, the one k-point (¼, ¼, ¼) and 0.01 eV of Gaussian smearing. A learned potential proposed each route, and r²SCAN and HSE06 each relaxed its ends and its elastic band, unless a member's note says otherwise. The other hybrids are single points on HSE06's path, and the other functionals on r²SCAN's. Each member has its own lowest route, so the partner atoms can differ, as well as what the series changes. A route has a start and an end. Each is this route's own local minimum, with the reactants or the products side by side, and their lowest form can lie well under it. Against 10 measured activation energies of H₂'s reaction with dangling bonds and of the H's loss, with zero-point terms, HSE06 was 0.35 eV off on average (16% of their size). That missed our marks, but beat predicting no change between like cases. The others' mean misses were: HISS 0.36 eV (17%), r²SCAN 0.39 eV (18%). At the Si and Ge of a channel, its barriers counted from H₂ in the gas were on average 0.33 eV too low (21%), and its energies to free an H atom 0.48 eV too high (18%). Some of the measured barriers count from H₂ dissolved in the oxide, which could move that first error by 0.1 eV (6%) either way. Those are all in Si, SiGe, SiC or SiO₂, and no other material's, passivant's or step's energy was checked."}], "members": [{"member": "HCl", "note": "HSE06's start relaxed to another structure than r²SCAN's, with an atom over 0.7 Å away, so their reaction energies and the barriers from there can't be compared.", "HSE06": 1.91, "HISS": 1.93, "r²SCAN": 1.6, "r²SCAN+rVV10": 1.3, "RPBE": 2.34}, {"member": "HF", "note": "In r²SCAN another route's end, with the products placed otherwise, lies 0.62 eV under this one's, so the barrier from there is that much higher.", "HSE06": 1.72, "HISS": 1.82, "r²SCAN": 1.43, "r²SCAN+rVV10": 1.27, "RPBE": 1.79}, {"member": "H₂", "HSE06": 2.53, "HISS": 2.77, "r²SCAN": 2.42, "r²SCAN+rVV10": 2.3, "RPBE": 2.53}, {"member": "H₂O", "note": "In r²SCAN another route's end, with the products placed otherwise, lies 0.74 eV under this one's, so the barrier from there is that much higher.", "HSE06": 2.2, "HISS": 2.34, "r²SCAN": 1.89, "r²SCAN+rVV10": 1.68, "RPBE": 2.39}, {"member": "NH₃", "note": "In HSE06 the step between the relaxed ends differs from its name, as Si135–N214 also breaks. In HSE06 and r²SCAN the program warned that an end may lie above its minimum, which would make the barrier from it too low. In r²SCAN the path dips at least 0.13 eV under its start on that side of the top, so the barrier from that dip is higher. The two paths differ in whether Si135–N214 changes, so some of the functionals' spread may come from that.", "HSE06": 1.7, "HISS": 1.79, "r²SCAN": 1.44, "r²SCAN+rVV10": 1.19, "RPBE": 2.11}], "agreement": {"margin": 0.05, "all methods": {"on_each_member's_sign": {"agree": 5, "disagree": 0}, "on_each_pair's_order": {"agree": 7, "disagree": 1, "too_close_to_tell": 2}}, "HISS against HSE06": {"on_each_member's_sign": {"agree": 5, "disagree": 0}, "on_each_pair's_order": {"agree": 9, "disagree": 0, "too_close_to_tell": 1}, "mean_difference": 0.118, "mean_absolute_difference_as_percent_of_the_mean_size": 5.9, "mean_absolute_difference_in_changes_between_members_as_percent_of_their_mean_size": 22.9}, "r²SCAN against HSE06": {"on_each_member's_sign": {"agree": 5, "disagree": 0}, "on_each_pair's_order": {"agree": 9, "disagree": 0, "too_close_to_tell": 1}, "mean_difference": -0.256, "mean_absolute_difference_as_percent_of_the_mean_size": 12.7, "mean_absolute_difference_in_changes_between_members_as_percent_of_their_mean_size": 21.0}, "r²SCAN+rVV10 against HSE06": {"on_each_member's_sign": {"agree": 5, "disagree": 0}, "on_each_pair's_order": {"agree": 8, "disagree": 0, "too_close_to_tell": 2}, "mean_difference": -0.464, "mean_absolute_difference_as_percent_of_the_mean_size": 23.1, "mean_absolute_difference_in_changes_between_members_as_percent_of_their_mean_size": 38.8}, "RPBE against HSE06": {"on_each_member's_sign": {"agree": 5, "disagree": 0}, "on_each_pair's_order": {"agree": 8, "disagree": 0, "too_close_to_tell": 2}, "mean_difference": 0.22, "mean_absolute_difference_as_percent_of_the_mean_size": 10.9, "mean_absolute_difference_in_changes_between_members_as_percent_of_their_mean_size": 56.1}}}, {"quantity": "the reaction energy between the separated reactants and products, in eV", "methods_and_checks": ["Plane-wave PAW DFT, with waves that fade out about a cutoff of 510 eV and end at 561, the one k-point (¼, ¼, ¼) and 0.01 eV of Gaussian smearing. A learned potential proposed each route, and r²SCAN and HSE06 each relaxed its ends and its elastic band, unless a member's note says otherwise. The other hybrids are single points on HSE06's path, and the other functionals on r²SCAN's. Each member has its own lowest route, so the partner atoms can differ, as well as what the series changes. A route has a start and an end. Each is this route's own local minimum, with the reactants or the products side by side, and their lowest form can lie well under it. A site alone was relaxed once from the clean stack's structure, with no search for lower forms. Against 10 measured activation energies of H₂'s reaction with dangling bonds and of the H's loss, with zero-point terms, HSE06 was 0.35 eV off on average (16% of their size). That missed our marks, but beat predicting no change between like cases. The others' mean misses were: HISS 0.36 eV (17%), r²SCAN 0.39 eV (18%). At the Si and Ge of a channel, its barriers counted from H₂ in the gas were on average 0.33 eV too low (21%), and its energies to free an H atom 0.48 eV too high (18%). Some of the measured barriers count from H₂ dissolved in the oxide, which could move that first error by 0.1 eV (6%) either way. Those are all in Si, SiGe, SiC or SiO₂, and no other material's, passivant's or step's energy was checked."], "members": [{"member": "HCl", "note": "HSE06's start relaxed to another structure than r²SCAN's, with an atom over 0.7 Å away, so their reaction energies and the barriers from there can't be compared.", "HSE06": 0.06, "HISS": 0.03, "r²SCAN": -0.17, "r²SCAN+rVV10": -0.37, "RPBE": 0.28}, {"member": "HF", "note": "In r²SCAN another route's end, with the products placed otherwise, lies 0.62 eV under this one's, so the barrier from there is that much higher.", "HSE06": -0.09, "HISS": -0.09, "r²SCAN": -0.31, "r²SCAN+rVV10": -0.36, "RPBE": -0.15}], "agreement": {"margin": 0.05, "all methods": {"on_each_member's_sign": {"agree": 1, "disagree": 1}, "on_each_pair's_order": {"agree": 0, "disagree": 0, "too_close_to_tell": 1}}, "HISS against HSE06": {"on_each_member's_sign": {"agree": 1, "disagree": 0, "too_close_to_tell": 1}, "on_each_pair's_order": {"agree": 1, "disagree": 0}, "mean_difference": -0.015, "mean_absolute_difference_as_percent_of_the_mean_size": 20.0, "mean_absolute_difference_in_changes_between_members_as_percent_of_their_mean_size": 20.0}, "r²SCAN against HSE06": {"on_each_member's_sign": {"agree": 1, "disagree": 1}, "on_each_pair's_order": {"agree": 1, "disagree": 0}, "mean_difference": -0.225, "mean_absolute_difference_as_percent_of_the_mean_size": 300.0, "mean_absolute_difference_in_changes_between_members_as_percent_of_their_mean_size": 6.7}, "r²SCAN+rVV10 against HSE06": {"on_each_member's_sign": {"agree": 1, "disagree": 1}, "on_each_pair's_order": {"agree": 0, "disagree": 0, "too_close_to_tell": 1}, "mean_difference": -0.35, "mean_absolute_difference_as_percent_of_the_mean_size": 466.7, "mean_absolute_difference_in_changes_between_members_as_percent_of_their_mean_size": 106.7}, "RPBE against HSE06": {"on_each_member's_sign": {"agree": 2, "disagree": 0}, "on_each_pair's_order": {"agree": 1, "disagree": 0}, "mean_difference": 0.08, "mean_absolute_difference_as_percent_of_the_mean_size": 186.7, "mean_absolute_difference_in_changes_between_members_as_percent_of_their_mean_size": 186.7}}}]}